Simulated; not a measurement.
{"formula": "ZnSiO3", "space_group": "C2/c", "property": "point defect", "of": {"defect": "Si on Zn's site", "site": ["Zn", "4e", 0, 0.766, 0.25]}, "method": {"name": "HSE06 supercell at one k-point, with the atoms held where r²SCAN left them after a search in PBEsol, and corrected for its size", "program": "VASP 6.6.1, with our DFT code for the band gap and the permittivities, and pydefect 0.10.1 for the correction", "known_error": "This sort of defect wasn't checked systematically, but donors' levels deeper than 0.1 eV were 0.3 eV from measured ones on average, and anion vacancies' 0.5 eV."}, "notes": ["Only the nearest neighbours are listed, so longer bonds may be left out.", "The remaining notes are on the crystal's structure and ground state.", "The measured crystal that matches it was made under high pressure, and may be only metastable at normal pressure.", "The gap in r²SCAN is typically 20 to 30% too narrow, by our tests."], "caution": "Some of these results are doubtful; see the notes after them.", "structure": {"cell": {"a": 9.8, "b": 9.204, "c": 5.294, "beta": 111.72}, "sites": [["Zn", "4e", 0, 0.109, 0.25], ["Zn", "4e", 0, 0.766, 0.25], ["Si", "8f", 0.1976, 0.4154, 0.2334], ["O", "8f", 0.1207, 0.2606, 0.1253], ["O", "8f", 0.1231, 0.0865, 0.644], ["O", "8f", 0.1448, 0.4735, 0.4737]], "relaxed_in": "r²SCAN", "starting_structure": "a measured one from the Crystallography Open Database"}, "values": {"host_band_gap_eV": 5.54, "stable_charges": [2, 0], "further_charges_may_be_stable": true, "transition_levels": [{"charges": "+2/0", "above_valence_band_eV": 4.73, "below_conduction_band_eV": 0.81}]}, "ground_state": {"method": "r²SCAN", "program": "our DFT code", "energy_above_hull_meV_per_atom": 28, "magnetic_order": "none"}, "notes_on_the_results": {"notes": ["Charges from +2 to 0 were calculated, in a supercell of 80 atoms whose images lie 9.8 Å apart. There, at one mean-value k-point, away from Γ, VASP relaxed ten defect structures with PBEsol, and then, with r²SCAN, the best at each charge that the defect held. A relaxation stops, often at its first step in the second functional, once it is predicted to gain under 4 meV more in the first or 8 meV in the second, and that gain is counted. One that runs out of steps may have up to 50 meV left. The size correction (after Kumagai and Oba) uses a static permittivity of 6.1 to 9.9 by axis. Of two sites it is on the one that is lowest at a charge of +2, by 0.60 eV in PBEsol. Its other charges were started only there, and on another site its levels may differ.", "VASP then ran HSE06 on three of the defect's structures and on the perfect cell, with the atoms held. Those are the states that were stable in r²SCAN or might become so, and the hybrid hasn't tested any other charge. The valence-band top is the perfect cell's highest level, moved by r²SCAN's step from its k-point to the true top, and the gap of 5.5 eV is HSE06's by our DFT code.", "As the Fermi level rises through the gap, the defect's charge goes from +2 to 0. (+2/0) lies 4.73 eV above the valence-band top and 0.81 eV below the conduction-band bottom. It takes more than one electron at once, but there the charge +1 lies 0.08 eV higher, so near that a negative U isn't shown. No negative state was found to be stable in the gap.", "Counting from the valence-band top, the study from r²SCAN's energies, in the same gap, has (+2/+1) at 4.69 eV; (+1/0) at 4.69 eV.", "At a charge of +2, it has 4 O at 1.62 to 1.67 Å, where Zn had 4 O at 1.91 to 2.03 Å, and lies 0.3 Å off the site. At a charge of 0, it has 3 O at 1.83 to 1.86 Å, where Zn had 4 O at 1.91 to 2.03 Å (of which 1 O is now 2.44 Å away).", "No run was made at a negative charge, since the search stops where PBEsol shows no level of the defect's own for more electrons, so such a state isn't ruled out.", "HSE06 often makes so wide a gap too narrow, by a few tenths of an eV or, in the widest, by over 2 eV, so levels may lie further from one edge or both than is given, and one just inside the true gap may be missed."]}, "run_times": {"this_property": ["Our DFT code, r²SCAN single point (20 atoms, 45 k-points): 14 s on 4 vCPUs (Intel Xeon Platinum 8259CL).", "Our DFT code, HSE06 single point with band energies (20 atoms, 24 k-points, bands at 1 k-point): 40 s on 16 vCPUs (AMD EPYC).", "Our DFT code, r²SCAN single point with band energies (20 atoms, 90 k-points, bands at 4 k-points): 15 s on 4 vCPUs (AMD EPYC).", "Our DFT code, r²SCAN DFPT Γ-point phonons, permittivity and Born charges with their ground state (20 atoms, 45 k-points, further k-points of its own for the field's response): 4 s on one H100 GPU.", "pydefect, finite-size charge corrections, 9 runs: 2 to 3 s each on 4 vCPUs (AMD EPYC), summing to 19 s.", "Its runs, timed or not, include those on the perfect crystal, and the semilocal search for the defect's structures."]}}